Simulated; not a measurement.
{"formula": "V2Fe3Al", "space_group": "Cmmm", "property": "plasma frequency and Fermi velocity", "method": {"name": "r²SCAN", "program": "The DFT code and BoltzTraP2 26.3.1", "known_error": "In our tests on 28 metals, its plasma frequencies missed the measured ones by 13% in the median and were mostly too high, most of all in the magnets Fe and FeSn, at 1.7 and 2.6 times the measured."}, "notes": ["BoltzTraP2 interpolated the bands from 1632 irreducible k-points. The sums over the Fermi surface are at 300 K, without spin–orbit coupling. The plasma frequency is Drude's, unscreened. All electrons are taken to have one mean free path λ, which isn't calculated. Correlations that make electrons heavier are left out.", "These are the figures of the magnetic order that is given, and can change much with that order.", "The remaining notes are on the crystal's structure and ground state.", "r²SCAN puts the magnetic metals Cr, Fe and Co too low in energy beside many of their compounds, so one that has been made can seem unstable, most of all where that element is among its competing phases.", "r²SCAN can give a metal moments that are too large, or that the real one lacks, and can choose the wrong order."], "structure": {"cell": {"a": 4.127, "b": 12.239, "c": 2.845}, "sites": [["V", "4i", 0, 0.3362, 0], ["Fe", "2c", 0.5, 0, 0.5], ["Fe", "4j", 0, 0.1728, 0.5], ["Al", "2a", 0, 0, 0]], "relaxed_in": "r²SCAN", "starting_structure": "a calculated one from the Alexandria database"}, "values": {"plasma_frequency_eV": 2.82, "rms_fermi_velocity_1e5_m_per_s": 2.4, "resistivity_times_mean_free_path_1e-16_ohm_m2": 16.3, "lowest_plasma_frequency_eV": 2.41, "highest_plasma_frequency_eV": 3.29, "resistivity_times_mean_free_path_along_best_axis_1e-16_ohm_m2": 13.4, "resistivity_times_mean_free_path_along_worst_axis_1e-16_ohm_m2": 19.1}, "ground_state": {"method": "r²SCAN", "program": "dft", "energy_above_hull_meV_per_atom": 86, "magnetic_order": "antiferromagnetic"}, "notes_on_the_results": {"notes": ["The plasma frequency is 3.29 eV along a, 2.68 along b and 2.41 along c, with a root mean square of 2.82. On their own k-mesh, these sums have 0.63 states per eV and atom at the Fermi level.", "The resistivity times λ is 13.4 × 10⁻¹⁶ Ω m² along a, 17.7 along b and 19.1 along c, with a harmonic mean of 16.3."]}, "run_times": {"this_property": ["r²SCAN single point with band energies, 10 runs (12 atoms, 576 k-points, spin-polarised): from 34 s (bands at 102 k-points) to 79 s (bands at 320 k-points) on 16 vCPUs, summing to 10 min.", "BoltzTraP2, band interpolation and Boltzmann transport, 4 runs (12 atoms, 16 bands): from 7 s (102 irreducible k-points) to 19 s (1,632 irreducible k-points) on 4 vCPUs (AMD EPYC), summing to 43 s.", "Together these used 2.8 vCPU-hours."]}}